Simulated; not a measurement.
{"series": "Knocking atoms off bare amorphous InGaZnO₄, then modified (added HF: 2 in the cell, or 1.7 per nm²), along the normal", "what_changes": "the kicked atoms", "about": "These values are gathered from the members' own records, and the series may have further members that aren't given here. A pair of members is compared in the methods that have both. The methods disagree on it if two put it in opposite orders, each by more than any stated margin, and it's otherwise too close to tell if one is within that margin. Signs are counted likewise. A percentage is null where the mean size is within the margin. Agreement between methods doesn't show that they're right.", "quantities": [{"quantity": "the least kick that takes it off, in eV", "methods_and_checks": ["Molecular dynamics in r²SCAN in VASP, on few k-points, with each threshold found to within 3%. Where surfaces are compared, each has one site, chosen for its few bonds to the host, and beside a foreign atom if any is. It needn't be the easiest site. A group's atoms all get the same velocity, and the threshold for a recoil of just one of them could be quite different. A sample was searched again in other functionals. Three thresholds in r²SCAN were checked against electron-beam damage. A threshold's largest part is the energy to free an atom, which was checked by 24 elements' cohesive energies, without zero-point or spin–orbit terms. In r²SCAN those are a mean of 0.36 eV (6%) off, and the differences between elements 0.51 eV (25%), of which 94% have the right sign. The three thresholds meet the marks that were set beforehand, and those differences miss theirs, of 20%. Neither check has a surface of this sort, so it's unchecked."], "members": [{"member": "F from atom 95, with 1 bond to Ga", "r²SCAN": 6.33}, {"member": "GaF from atom 89, with 3 bonds to O", "note": "GaFO leaves.", "r²SCAN": 14.9}]}, {"quantity": "the frozen removal energy, in eV", "methods_and_checks": ["In VASP, on few k-points. The energy to take the kicked atoms far away with every atom frozen, theirs and the slab's, as single points on the r²SCAN structure. The slab and the free atoms are each neutral, and each the lowest that a few starting spins led to. The other methods start from r²SCAN's electronic states, and only rVV10 has long-range dispersion. Nothing relaxes, so it's more than a desorption energy. It can't be measured."], "members": [{"member": "F from atom 95, with 1 bond to Ga", "r²SCAN": 5.64, "r²SCAN+rVV10": 5.68, "PBEsol": 5.88, "RPBE": 5.34, "HSE06": 5.59}, {"member": "GaF from atom 89, with 3 bonds to O", "r²SCAN": 8.07, "r²SCAN+rVV10": 8.31, "PBEsol": 7.94, "RPBE": 6.54, "HSE06": 8.07}], "agreement": {"margin": 0.1, "all methods": {"on_each_member's_sign": {"agree": 2, "disagree": 0}, "on_each_pair's_order": {"agree": 1, "disagree": 0}}, "r²SCAN+rVV10 against r²SCAN": {"on_each_member's_sign": {"agree": 2, "disagree": 0}, "on_each_pair's_order": {"agree": 1, "disagree": 0}, "mean_difference": 0.14, "mean_absolute_difference_as_percent_of_the_mean_size": 2.0, "mean_absolute_difference_in_changes_between_members_as_percent_of_their_mean_size": 8.2}, "PBEsol against r²SCAN": {"on_each_member's_sign": {"agree": 2, "disagree": 0}, "on_each_pair's_order": {"agree": 1, "disagree": 0}, "mean_difference": 0.055, "mean_absolute_difference_as_percent_of_the_mean_size": 2.7, "mean_absolute_difference_in_changes_between_members_as_percent_of_their_mean_size": 15.2}, "RPBE against r²SCAN": {"on_each_member's_sign": {"agree": 2, "disagree": 0}, "on_each_pair's_order": {"agree": 1, "disagree": 0}, "mean_difference": -0.915, "mean_absolute_difference_as_percent_of_the_mean_size": 13.3, "mean_absolute_difference_in_changes_between_members_as_percent_of_their_mean_size": 50.6}, "HSE06 against r²SCAN": {"on_each_member's_sign": {"agree": 2, "disagree": 0}, "on_each_pair's_order": {"agree": 1, "disagree": 0}, "mean_difference": -0.025, "mean_absolute_difference_as_percent_of_the_mean_size": 0.4, "mean_absolute_difference_in_changes_between_members_as_percent_of_their_mean_size": 2.1}}}]}